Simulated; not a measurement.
{"formula": "V3Fe2Pt3", "space_group": "Immm", "property": "magnetic moments under pressure", "method": {"name": "r²SCAN, from cells of slightly less and more volume with the shape and atoms relaxed, at 0 K", "program": "dft", "known_error": "In our tests of r²SCAN on three strongly magnetic metals, the net moment's fall with pressure was within 12% of the measured one in two of them, but three times too small in YFe₂, and in 29 crystals whose d ln m/d ln V was 1 or more, another meta-GGA found no magnetic order in half, and typically differed by a factor of two in the rest."}, "notes": ["r²SCAN can give V, Cr or Mn moments that are too large, or that the real metal lacks, and may then make it far too soft. In one test, on ten metals in which a third or more of the atoms were of those elements and had at least 1 μB, three bulk moduli were 24 to 43% below the measured ones, and the rest within 18%.", "The values leave out spin–orbit coupling.", "The remaining notes are on the crystal's structure and ground state.", "r²SCAN puts the magnetic metals Cr, Fe and Co too low in energy beside many of their compounds, so one that has been made can seem unstable, most of all where that element is among its competing phases.", "r²SCAN can give a metal moments that are too large, or that the real one lacks, and can choose the wrong order.", "r²SCAN's large moments on V made several metals' volumes over 5% too large in our tests."], "values": {"log_moment_slope_with_log_volume": 1.4, "hydrostatic_bulk_modulus_GPa": 187}, "structure": {"cell": {"a": 3.816, "b": 3.932, "c": 14.858}, "sites": [["V", "2a", 0, 0, 0], ["V", "4j", 0.5, 0, 0.3631], ["Fe", "4i", 0, 0, 0.2496], ["Pt", "2c", 0.5, 0.5, 0], ["Pt", "4j", 0.5, 0, 0.1277]], "relaxed_in": "r²SCAN", "starting_structure": "a calculated one from the Alexandria database"}, "ground_state": {"method": "r²SCAN", "program": "dft", "energy_above_hull_meV_per_atom": 77, "magnetic_order": "ferrimagnetic"}, "notes_on_the_results": {"notes": ["With 2% less and more volume (steps of 0.02 in ln V), and the shape and atoms relaxed, in the same magnetic order, the pressure changes by +3.90 and −3.56 GPa, which is a bulk modulus of 187 GPa. Each 1% of volume changes a by 0.32%, b by 0.38% and c by 0.30%.", "The integral of the spin density's size, which is 1.50 μB per atom, changes by −2.83% when squeezed and by +2.76% when stretched, so d ln m/d ln V is 1.40. The net moment changes by −0.001 and −0.001 μB per formula unit."]}, "run_times": {"this_property": ["r²SCAN relaxation in a fixed cell, 6 runs (8 atoms, 800 k-points, spin-polarised): from 34 s to 60 s (both of those: 3 steps) on 16 vCPUs (Intel Xeon), summing to 5.1 min."]}}